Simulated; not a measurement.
{"formula": "Pt2RhS4", "space_group": "Imma", "property": "optical response and colour of a metal", "method": {"name": "r²SCAN", "program": "dft", "known_error": "In our tests on 21 metals, its reflectance near 633 nm missed the measured one by 4 percentage points in the median, but by 19 to 28 in copper, TiN and AuAl₂, and in an earlier test by 38 in VN."}, "notes": ["The spectrum is that of independent particles, without local fields or spin–orbit coupling. The free electrons' damping isn't calculated, but taken as 0.1 eV. The transitions between bands are smeared by 0.1 eV, and their lifetimes, which would smooth peaks and dips, are left out.", "A reflectance is a flat surface's at normal incidence, and the colour is that of its mirror reflection in daylight. They and ε are means over polarisations. The film is free-standing and has that mean ε, and the sunlight is AM1.5G. The sphere is far smaller than the wavelength, and a value for a range is a mean over photon energy.", "The lowest plasmon is taken as the first energy at which ε₁ rises through zero with an ε₂ under 2, or under 5 if that zero is sharp. The strongest peak of energy loss can lie far higher. Over 8 eV ε₁ often grazes zero, so the plasmon can be many eV wide, and another zero could have counted. Its energy hasn't been tested against measurement."], "structure": {"cell": {"a": 7.068, "b": 6.986, "c": 9.932}, "sites": [["Pt", "4c", 0.25, 0.25, 0.25], ["Pt", "4e", 0, 0.25, 0.6221], ["Rh", "4a", 0, 0, 0], ["S", "8h", 0, 0.0172, 0.2388], ["S", "8i", 0.2271, 0.25, 0.0086]], "relaxed_in": "r²SCAN", "starting_structure": "a guess, made by putting other elements into another crystal's structure, and relaxing or resizing it with learned potentials"}, "values": {"unscreened_plasma_energy_of_free_electrons_eV": 2.63, "least_unscreened_plasma_energy_over_polarisations_eV": 2.54, "polarisation_of_plasmon_and_onset": "none, as they are those of the mean ε", "lowest_plasmon_eV": 22.05, "interband_onset_eV": null, "reflectance_percent": {"450 nm": 50, "550 nm": 50, "633 nm": 50, "650 nm": 50}, "permittivity_at_633_nm": {"ε1": 6.5, "ε2": 20}, "interband_ε2": {"0.5 eV": 17, "0.75 eV": 4.5, "1 eV": 10, "1.25 eV": 16, "1.5 eV": 22, "2 eV": 19, "3 eV": 10, "5 eV": 5.9}, "colour_CIELAB": {"L*": 76, "a*": -2, "b*": 0, "C*": 2}, "sunlight_absorbed_by_an_opaque_piece_percent": 52, "daylight_through_a_10_nm_film_percent": 23, "width_of_hyperbolic_range_eV": 0.0, "absorption_of_a_small_sphere_in_water_um2_per_um3": {"400 to 700 nm": 16, "700 to 1350 nm": 3.4}, "mean_interband_ε2_from_800_to_2500_nm": 12}, "ground_state": {"method": "r²SCAN", "program": "dft", "energy_above_hull_meV_per_atom": 100, "magnetic_order": "none"}, "notes_on_the_results": {"notes": ["The free electrons' plasma energy is 2.63 eV (2.5 along a, 2.7 along b and 2.6 along c). The mean ε₁ first rises through zero at 0.68 eV, but with an ε₂ of 7.3 that is too damped to count as a plasmon. The lowest zero that is sharp, or has little loss, is the plasmon at 22.05 eV.", "Up to 8 eV, the mean ε₂ of the transitions between bands has local peaks of 24 at 1.6 eV and 7.3 at 6.4 eV. It is already over 1 at 0.3 eV, the lowest energy that is looked at, so no onset is given. A clear window, in which it stays under 1 just above the plasmon, is looked for only where the plasmon lies under 5 eV.", "Between 0.5 and 5 eV, a small sphere of it in water absorbs with its most prominent peak at 0.66 eV, where its cross-section for each volume is 8.1 μm² per μm³ and ε is −0.18 + 5.9i for the polarisation that absorbs most. By 5 eV that cross-section has risen further, to 61. The sphere's plasmon needs ε₁ near −3.5 and a small ε₂.", "From 4.24 eV to 4.86 eV, ε₁ is negative for one polarisation and positive for another, and that is the widest of several such stretches. But to count as hyperbolic it has to be larger in size than ε₂ in both, and no such range is 0.05 eV wide. Within that stretch it comes nearest at 4.73 eV, where ε is −0.53 + 6.6i along a, 0.57 + 7.4i along b and −0.37 + 6.2i along c."]}, "run_times": {"this_property": ["r²SCAN single point with independent-particle optics (14 atoms, 288 k-points, 144-point k-mesh for the optics, 181 bands, k·p interpolation between the k-points): 80 s on 4 vCPUs (AMD EPYC)."]}}